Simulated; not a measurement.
{"material": "amorphous InGaZnO₄", "defect": "Tl in place of Ga", "method": "These results are calculated by density functional theory, in the hybrid HSE06 unless a key names another functional. The film is modelled by 6 periodic cells, with no surface, which were chosen from 8 for a low energy and a wide gap. First the learned potential PET-MAD-S 1.6 quenched them from the melt at about 60 K/ps, with springs to keep hot anions from pairing. r²SCAN then aged each by keeping whichever of over 100 local disturbances lowered it, and r²SCAN+rVV10 relaxed it to zero stress. Plain r²SCAN then relaxed its atoms once more. Each site is a random Ga atom of a cell. The film only relaxes about the defect, and isn't melted or annealed with it, so an impurity that was there during growth may be bonded otherwise. Our plane-wave PAW DFT code relaxed each charge at fixed volume and spin, first in r²SCAN (500 eV) from distorted starts and from the neighbouring charges' structures, and then in HSE06 (450 eV) from the best of those, at the k-point (¼, ¼, ¼), with Γ too for the band edges. Spin–orbit coupling and zero-point motion are left out. Charged cells have Kumagai and Oba's correction, and vertical levels that of Gake et al., both in our own code, with the film's dielectric constants from perturbation theory in r²SCAN, at Γ in one to three of its cells.", "known_error": "In our tests, mostly on vacancies, H and main-group guests in oxides and nitrides, a site's thermodynamic level in HSE06 moved by 0.05 eV in VASP at the same structures (root mean square), by 0.2 in a cell four times as large, and by 0.2 with 60% more starts, which moved a mean of six sites by 0.1. Most hardly moved, and a few by 1 eV or more. Those starts moved HSE06's vertical levels by 0.4 eV, and formation energies in both HSE06 and r²SCAN by 0.2, apart from two sites in Si₃N₄. Where we compared them, HSE06's gaps of such cells lay from about 1.5 eV under measured ones (SiO₂ and AlN) to about 1 over (Nb₂O₅), so whether a level near an edge is in a real film's gap isn't settled.", "check_against_measurements": "In HSE06, eleven vertical levels in amorphous oxides were 0.9 eV from measured absorption, photoemission and detrapping energies (root mean square), which misses our bar of 0.6, though an absorption also has the attraction that these leave out. The error in a change was 1.2 eV, against 2.1 for predicting none. HSE06's thermodynamic levels in two silicate glasses failed against redox potentials in melts: under 80% of pairs were in order, and changes were worse than predicting none. A melt compensates each charge and these cells don't, and the errors follow the defect's charge, by about 1 eV for each unit.", "definitions": "A level is the Fermi level at which two relaxed charges are equal in energy, whatever barrier lies between them. A vertical level keeps the atoms of its first charge, and has no attraction between electron and hole. Each method's edges are its own highest filled and lowest empty levels of the same cell with nothing added. They can be tail states, and they and the film's own traps can lie on the miscoordinated atoms that a fast quench leaves. U is the level at which a charge gains an electron less that at which it loses one. It is given only at sites where every carrier is on or beside the defect, and the spin on the Tl changes in both steps with no bond between anions made or broken, so its mean needn't be the difference of the mean levels. A carrier counts as spread if under about half of it lies in a sphere of 15 atoms' volume. So small a cell can't hold a shallow, hydrogen-like state. A state with no unpaired electron is spin-restricted. Each method has its own state of each charge, which is the lowest that it found, except that one with a spread carrier has to be 0.7 eV lower to count, and one with a carrier trapped elsewhere 0.5 eV. Charges that weren't tried can be lower, as the film itself can trap further carriers. A bond is any contact within 0.45 Å of the covalent radii's sum that no third atom bridges at over 80°. Formation energies have the Fermi level at the method's own valence edge, and exchange atoms with hcp Tl and α-Ga. They leave out what the glass itself gained, where undoing the defect shows a gain. If the Tl held all the change, its formal valence would be the charge plus 3. An atom's spin or share is that in its Voronoi cell.", "charges_tried": ["+1", "0", "−1", "−2"], "site": "4 of 6", "place_angstrom": [1.46, 1.82, 6.13], "bonds_of_the_Ga_that_was_there_in_r2scan": "O at 1.83, O at 1.85, O at 1.85, O at 1.89 Å", "the_host_cells_atoms_by_number_of_bonds_in_r2scan": {"Ga": {"4": 9, "5": 5, "6": 1}, "In": {"5": 5, "6": 10}, "O": {"3": 24, "4": 36}, "Zn": {"4": 11, "5": 4}}, "structure_before_relaxing_made_from_the_r2scan_host": {"lattice_angstrom": [[10.903, -0.011, -0.027], [-0.012, 10.698, -0.102], [-0.027, -0.1, 10.955]], "positions_angstrom": {"Ga1": [5.69, 5.49, 4.15], "Ga2": [9.83, 1.01, 4.79], "Ga3": [9.52, 4.23, 11.1], "Ga4": [4.11, -0.54, 3.29], "Ga5": [3.78, 9.61, 0.17], "Ga6": [2.34, 6.7, 9.95], "Ga7": [9.78, 8.36, 5.24], "Ga8": [8.16, 7.44, -0.08], "Ga9": [10.02, 4.22, 5.88], "Ga10": [1.55, 4.39, 7.52], "Ga11": [-0.01, 6.71, 0.47], "Ga12": [7.14, 2.9, 5.71], "Ga13": [5.01, 8.21, 5.47], "Ga14": [5.27, 1.11, 8.09], "In15": [8.59, 1.51, 8.51], "In16": [2.72, 9.09, 8.07], "In17": [6.26, 4.55, 12.26], "In18": [7.21, 10.22, 10.59], "In19": [3.75, 6.66, 1.92], "In20": [1.58, 0.93, 1.96], "In21": [7.14, 10.53, 5.3], "In22": [9.68, 1.56, 0.81], "In23": [7.26, 4.57, 8.95], "In24": [11.16, 9.44, 10.3], "In25": [0.88, 8.36, 2.6], "In26": [9.12, 5.59, 3.28], "In27": [4.13, 5.8, 7.1], "In28": [4.2, 4.17, -1.23], "In29": [3.87, 2.98, 3.33], "O30": [9.85, 7.59, 10.16], "O31": [3.21, 2.49, 10.66], "O32": [10.76, 5.06, 7.33], "O33": [8.02, 0.63, 1.49], "O34": [9.54, 3.87, 1.92], "O35": [7.96, 1.67, 4.49], "O36": [6.08, 3.6, 10.45], "O37": [9.01, 0.54, 6.68], "O38": [3.69, 0.23, 8.37], "O39": [5.23, 7.38, 3.78], "O40": [9.3, 10.7, 9.89], "O41": [10.69, 9.85, 1.39], "O42": [1.63, 2.57, 7.81], "O43": [3.7, 7.79, 6.78], "O44": [4.45, 4.93, 2.85], "O45": [3.91, 9.66, 4.97], "O46": [2.21, 10.51, 0.02], "O47": [7.72, 8.63, 1.25], "O48": [5.56, 3.63, 4.93], "O49": [2.52, 4.99, 6.0], "O50": [9.61, 8.48, 7.1], "O51": [2.04, 9.99, 3.12], "O52": [8.32, 4.37, 5.25], "O53": [5.74, 2.71, 2.07], "O54": [2.07, 6.73, 3.03], "O55": [0.3, 5.04, -0.19], "O56": [-0.04, 4.95, 4.36], "O57": [3.71, 8.11, 9.82], "O58": [3.05, 5.4, 11.16], "O59": [10.59, 1.43, 3.07], "O60": [8.25, 6.23, 7.98], "O61": [0.65, 8.06, 4.85], "O62": [8.11, 5.48, 10.88], "O63": [6.79, 0.59, 8.94], "O64": [1.24, 7.59, 8.7], "O65": [5.65, 6.68, 0.85], "O66": [0.68, 2.01, 0.3], "O67": [3.73, 1.06, 2.41], "O68": [1.96, 3.17, 2.44], "O69": [5.79, 6.15, 5.9], "O70": [6.55, 8.85, 6.33], "O71": [7.79, 3.18, 7.49], "O72": [5.41, 5.67, 8.77], "O73": [10.7, 2.55, 5.58], "O74": [2.7, 5.26, 8.66], "O75": [1.02, 10.36, 8.58], "O76": [4.71, 2.93, 8.02], "O77": [8.9, 2.84, 10.13], "O78": [7.13, 5.43, 2.98], "O79": [0.73, 0.15, 5.84], "O80": [7.06, 8.27, 9.62], "O81": [9.15, 9.87, 4.26], "O82": [2.93, 2.13, 5.09], "O83": [6.08, 10.27, 3.39], "O84": [8.66, 7.05, 4.75], "O85": [10.09, 7.01, 2.05], "O86": [5.94, 1.32, 6.31], "O87": [4.17, 8.82, 1.79], "O88": [1.47, 7.77, 0.44], "O89": [5.23, 10.69, 0.02], "Zn90": [7.69, 8.19, 7.76], "Zn91": [10.29, 6.86, 8.16], "Zn92": [1.55, 6.1, 4.72], "Zn93": [0.2, 3.35, 3.21], "Zn94": [1.78, 3.77, 0.58], "Zn95": [10.51, 10.23, 7.29], "Zn96": [5.43, 7.18, 9.97], "Zn97": [4.33, 2.7, 6.2], "Zn98": [8.96, 9.74, 2.29], "Zn99": [1.98, 9.57, 5.04], "Zn100": [7.74, 6.07, 6.13], "Zn101": [6.83, 1.35, 2.84], "Zn102": [2.18, 1.23, 9.48], "Zn103": [4.72, 1.74, 0.7], "Zn104": [6.16, 8.3, 2.34], "Tl105": [1.46, 1.82, 6.13]}}, "gap_in_hse06_ev": 2.78, "gap_in_r2scan_ev": 1.63, "levels": [{"charges": "+1/0", "above_valence_edge_in_hse06_ev": 0.13, "below_conduction_edge_in_hse06_ev": 2.66, "above_valence_edge_in_r2scan_ev": -0.03, "notes_on_hse06": ["Here the spin changes on the atoms beside the Tl, and hardly on the Tl itself."]}, {"charges": "0/−1", "above_valence_edge_in_hse06_ev": 3.1, "below_conduction_edge_in_hse06_ev": -0.32, "above_valence_edge_in_r2scan_ev": 2.12, "notes_on_hse06": ["Here it lies above the conduction edge, so charge −1 is at best metastable."]}, {"charges": "−1/−2", "above_valence_edge_in_hse06_ev": 2.7, "below_conduction_edge_in_hse06_ev": 0.08, "above_valence_edge_in_r2scan_ev": 1.92, "notes_on_hse06": ["Here neither charge is the lowest anywhere in the gap."]}, {"charges": "0/−2", "above_valence_edge_in_hse06_ev": 2.9, "below_conduction_edge_in_hse06_ev": -0.12, "above_valence_edge_in_r2scan_ev": 2.02, "notes_on_hse06": ["Here it lies above the conduction edge, so charge −2 is at best metastable."]}], "vertical_levels": [{"from_charge": "+1", "to_charge": "0", "above_valence_edge_in_hse06_ev": 1.87, "below_conduction_edge_in_hse06_ev": 0.92}, {"from_charge": "−1", "to_charge": "0", "above_valence_edge_in_hse06_ev": 2.01, "below_conduction_edge_in_hse06_ev": 0.77}, {"from_charge": "−1", "to_charge": "−2", "above_valence_edge_in_hse06_ev": 3.57, "below_conduction_edge_in_hse06_ev": -0.78, "notes_on_hse06": ["Here it lies within the conduction band."]}, {"from_charge": "−2", "to_charge": "−1", "above_valence_edge_in_hse06_ev": 1.66, "below_conduction_edge_in_hse06_ev": 1.13}], "u_by_charge_in_hse06_ev": {"−1": -0.4}, "states_in_hse06": [{"charge": "+1", "unpaired_electrons": 1, "carriers": "on or beside the defect", "lowest_of_the_charges_tried_at_fermi_levels": "below 0.13 eV", "formation_energy_in_r2scan_ev": 3.41, "correction_included_in_hse06_ev": 0.29, "bonds_of_the_added_Tl": "O at 2.10, O at 2.12, O at 2.19, O at 2.36, O at 2.51 Å", "atoms_with_most_spin": [{"atom": "O38", "spin": 0.95, "from_the_added_atom_angstrom": 2.6, "bonds": "In at 2.20, Ga at 2.23 Å"}], "other_minima": [{"uncorrected_energy_over_this_in_hse06_ev": -0.48, "unpaired_electrons": 1, "carriers": "some trapped elsewhere in the film"}, {"uncorrected_energy_over_this_in_hse06_ev": -0.44, "unpaired_electrons": 1, "carriers": "some trapped elsewhere in the film"}], "unpaired_electrons_tried_in_either_method": [1], "starts": {"HSE06": 3, "r²SCAN": 21}, "largest_force_ev_per_angstrom": 0.038, "relaxed_positions_of_atoms_that_moved_over_0.15_angstrom": {"Ga2": [9.93, 0.94, 5.02], "Ga3": [9.49, 4.16, 10.96], "Ga5": [3.83, 9.76, 0.22], "Ga6": [2.31, 6.87, 10.03], "Ga10": [1.5, 4.53, 7.66], "Ga12": [7.06, 2.82, 5.53], "Ga14": [5.61, 1.62, 7.8], "In18": [7.31, 10.26, 10.48], "In22": [9.75, 1.82, 1.7], "In26": [9.21, 5.44, 3.3], "In27": [4.14, 5.97, 7.2], "In29": [4.1, 2.91, 3.21], "O31": [3.18, 2.61, 10.79], "O32": [10.76, 5.21, 7.3], "O33": [8.15, 0.61, 1.39], "O34": [9.18, 3.8, 1.75], "O38": [3.82, 0.29, 7.73], "O40": [9.36, 10.52, 9.49], "O42": [1.52, 2.84, 8.35], "O44": [4.56, 4.91, 2.72], "O52": [8.32, 4.27, 5.36], "O53": [5.9, 2.67, 2.02], "O55": [0.28, 5.02, -0.04], "O56": [0.04, 4.78, 4.41], "O57": [3.69, 8.26, 9.84], "O59": [10.84, 1.45, 3.41], "O63": [6.75, 0.75, 8.92], "O64": [1.15, 7.86, 8.83], "O66": [0.5, 2.03, 0.53], "O68": [2.11, 3.13, 2.51], "O71": [7.18, 3.0, 7.46], "O73": [10.73, 2.5, 5.89], "O74": [2.64, 5.52, 8.7], "O75": [1.16, 10.62, 8.56], "O76": [4.41, 3.05, 7.9], "O77": [8.92, 3.26, 9.52], "O79": [0.59, -0.1, 5.94], "O82": [2.74, 2.31, 5.02], "O84": [8.8, 6.88, 4.8], "O86": [5.92, 1.28, 6.02], "Zn93": [1.03, 3.06, 4.13], "Zn94": [1.82, 3.97, 0.81], "Zn95": [10.35, 10.13, 7.56], "Zn97": [3.99, 3.32, 6.05], "Zn101": [6.83, 1.18, 2.74], "Zn102": [1.7, 1.54, 9.95], "Zn103": [4.96, 1.92, 0.44], "Tl105": [1.75, 1.47, 6.78]}}, {"charge": "0", "unpaired_electrons": 0, "lowest_of_the_charges_tried_at_fermi_levels": "above 0.13 eV", "formation_energy_in_r2scan_ev": 3.38, "bonds_of_the_added_Tl": "O at 2.11, O at 2.13, O at 2.20, O at 2.27, O at 2.48 Å", "other_minima": [{"uncorrected_energy_over_this_in_hse06_ev": 0.3, "unpaired_electrons": 0}], "unpaired_electrons_tried_in_either_method": [0], "starts": {"HSE06": 3, "r²SCAN": 12}, "largest_force_ev_per_angstrom": 0.033, "relaxed_positions_of_atoms_that_moved_over_0.15_angstrom": {"Ga2": [9.98, 0.94, 5.04], "Ga6": [2.31, 6.83, 10.01], "Ga10": [1.52, 4.49, 7.64], "Ga12": [7.1, 2.83, 5.57], "Ga14": [5.23, 1.25, 7.8], "In15": [8.46, 1.58, 8.42], "In18": [7.29, 10.28, 10.47], "In20": [1.73, 0.96, 2.03], "In22": [9.76, 1.82, 1.68], "In26": [9.22, 5.44, 3.33], "In27": [4.15, 5.99, 7.2], "In29": [4.11, 2.92, 3.23], "O31": [3.2, 2.59, 10.79], "O33": [8.15, 0.62, 1.41], "O34": [9.2, 3.81, 1.79], "O38": [3.6, 0.31, 7.87], "O40": [9.23, 10.54, 9.52], "O42": [1.56, 2.8, 8.33], "O53": [5.9, 2.68, 2.03], "O56": [0.08, 4.8, 4.42], "O59": [10.86, 1.45, 3.4], "O63": [6.62, 0.74, 8.88], "O64": [1.2, 7.74, 8.76], "O66": [0.53, 2.02, 0.52], "O68": [2.12, 3.14, 2.51], "O71": [7.53, 3.17, 7.37], "O73": [10.79, 2.5, 5.87], "O74": [2.68, 5.45, 8.69], "O75": [1.01, 10.51, 8.69], "O76": [4.52, 3.01, 7.88], "O77": [8.84, 3.17, 9.67], "O79": [0.65, -0.09, 5.98], "O82": [2.82, 2.35, 5.02], "O84": [8.78, 6.92, 4.79], "O86": [5.96, 1.3, 6.09], "Zn93": [1.06, 3.06, 4.15], "Zn94": [1.83, 3.94, 0.78], "Zn95": [10.32, 10.16, 7.57], "Zn97": [4.08, 3.35, 6.07], "Zn101": [6.85, 1.21, 2.77], "Zn102": [1.74, 1.48, 9.92], "Zn103": [4.96, 1.92, 0.47], "Tl105": [1.93, 1.4, 6.79]}}, {"charge": "−1", "unpaired_electrons": 1, "carriers": "on or beside the defect", "formation_energy_in_r2scan_ev": 5.5, "correction_included_in_hse06_ev": -0.02, "bonds_of_the_added_Tl": "O at 2.20, O at 2.29, O at 2.35, O at 2.49 Å", "atoms_with_most_spin": [{"atom": "Tl105", "spin": 0.28}, {"atom": "O79", "spin": 0.14, "from_the_added_atom_angstrom": 2.3, "bonds": "Zn at 1.94, Ga at 1.98, Zn at 2.08, Tl at 2.29 Å"}, {"atom": "O38", "spin": 0.11, "from_the_added_atom_angstrom": 2.5, "bonds": "Ga at 1.83, In at 2.07, Tl at 2.49 Å"}, {"atom": "O42", "spin": 0.11, "from_the_added_atom_angstrom": 2.2, "bonds": "Ga at 1.82, Zn at 2.03, Tl at 2.20 Å"}], "unpaired_electrons_tried_in_either_method": [1], "starts": {"HSE06": 2, "r²SCAN": 22}, "largest_force_ev_per_angstrom": 0.013, "relaxed_positions_of_atoms_that_moved_over_0.15_angstrom": {"Ga2": [9.98, 0.92, 5.05], "In20": [1.72, 0.97, 2.02], "In22": [9.77, 1.83, 1.67], "In26": [9.24, 5.45, 3.33], "In29": [4.08, 2.97, 3.2], "O31": [3.2, 2.57, 10.8], "O34": [9.2, 3.82, 1.78], "O38": [3.73, 0.19, 8.19], "O40": [9.26, 10.54, 9.55], "O42": [1.49, 2.76, 8.36], "O44": [4.58, 4.94, 2.75], "O53": [5.89, 2.69, 2.02], "O56": [0.08, 4.8, 4.4], "O59": [10.85, 1.44, 3.39], "O63": [6.72, 0.76, 8.95], "O66": [0.52, 1.99, 0.49], "O71": [7.61, 3.16, 7.35], "O73": [10.78, 2.49, 5.84], "O76": [4.57, 2.94, 7.94], "O77": [8.85, 3.18, 9.68], "O79": [0.48, -0.17, 5.93], "O82": [2.91, 2.39, 4.91], "O84": [8.79, 6.95, 4.78], "Zn93": [1.09, 3.05, 4.18], "Zn94": [1.8, 3.92, 0.74], "Zn95": [10.32, 10.14, 7.56], "Zn97": [4.34, 2.9, 6.06], "Zn102": [1.79, 1.43, 9.88], "Zn103": [4.88, 1.83, 0.55], "Tl105": [2.0, 1.31, 6.79]}}, {"charge": "−2", "unpaired_electrons": 0, "carriers": "on or beside the defect", "formation_energy_in_r2scan_ev": 7.42, "correction_included_in_hse06_ev": 0.2, "bonds_of_the_added_Tl": "O at 2.28, O at 2.43, Zn at 2.75 Å", "other_minima": [{"uncorrected_energy_over_this_in_hse06_ev": 0.38, "unpaired_electrons": 0}], "unpaired_electrons_tried_in_either_method": [0, 2], "starts": {"HSE06": 2, "r²SCAN": 34}, "largest_force_ev_per_angstrom": 0.019, "relaxed_positions_of_atoms_that_moved_over_0.15_angstrom": {"Ga2": [9.87, 0.88, 5.03], "Ga7": [9.91, 8.5, 5.27], "In17": [6.44, 4.58, 12.26], "In22": [9.76, 1.87, 1.69], "In24": [11.07, 9.56, 10.42], "In26": [9.27, 5.51, 3.36], "In29": [4.05, 2.99, 3.17], "O34": [9.17, 3.85, 1.78], "O37": [8.81, 0.5, 6.72], "O38": [3.76, 0.17, 8.63], "O40": [9.25, 10.56, 9.56], "O42": [1.57, 2.68, 8.31], "O44": [4.62, 4.94, 2.75], "O53": [5.89, 2.69, 2.03], "O56": [0.1, 4.75, 4.41], "O59": [10.81, 1.43, 3.41], "O61": [0.71, 7.92, 4.78], "O63": [6.7, 0.81, 9.05], "O66": [0.49, 1.97, 0.49], "O71": [7.56, 3.15, 7.36], "O73": [10.73, 2.41, 5.86], "O76": [4.56, 2.93, 7.97], "O77": [8.86, 3.21, 9.66], "O78": [7.25, 5.52, 2.99], "O79": [0.14, -0.46, 5.81], "O81": [8.94, 9.83, 4.23], "O82": [2.93, 2.51, 4.87], "O84": [8.91, 7.01, 4.81], "O86": [5.77, 1.25, 6.26], "O89": [5.37, 10.66, 0.15], "Zn93": [1.08, 3.01, 4.16], "Zn95": [10.25, 10.15, 7.59], "Zn97": [4.35, 2.83, 6.08], "Zn102": [2.16, 1.28, 9.65], "Zn103": [4.89, 1.78, 0.6], "Tl105": [2.0, 1.16, 6.66]}}]}